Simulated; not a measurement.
{"formula": "Li2SnSiS4", "space_group": "Cm", "property": "electric field gradients and quadrupole couplings", "method": {"name": "r²SCAN", "program": "dft", "known_error": "In our tests on 74 crystals, 83 quadrupole couplings of various elements lay typically 10% from the measured ones, and within 25% four times in five, though small ones can be far off."}, "notes": ["The gradients are for atoms at rest. Vzz is the tensor's principal value of largest size. A coupling is the size of eQVzz/h, for the isotope's tabulated quadrupole moment Q (Stone, IAEA, INDC(NDS)-0833, 2021). A site's number counts its element's sites in the structure's order.", "Spin–orbit coupling is left out, which can move the gradients at and beside Sn. In our tests it moved some heavy elements' by next to nothing, and Bi's in Bi₂Se₃ by over half.", "The remaining notes are on the crystal's structure and ground state.", "The gap in r²SCAN is typically 20 to 30% too narrow, by our tests.", "With spin–orbit coupling a gap in r²SCAN is usually too narrow, so it needn't be nearer the real one than the gap without."], "caution": "Some of these results are doubtful; see the notes after them.", "values": {"sites": {"Li": {"Vzz_1e21_V_per_m2": 0.151, "asymmetry": 0.2, "Vzz_axis": "at 75° to its shortest bond (to S)", "isotope": "7Li", "quadrupole_coupling_size_MHz": 0.146, "highest_NQR_line_MHz": 0.074}, "Sn": {"Vzz_1e21_V_per_m2": -12.1, "asymmetry": 0.11}, "Si": {"Vzz_1e21_V_per_m2": 1.26, "asymmetry": 0.42}, "S1": {"Vzz_1e21_V_per_m2": 9.7, "asymmetry": 0.77, "isotope": "33S", "quadrupole_coupling_size_MHz": 16.3, "highest_NQR_line_MHz": 8.92}, "S2": {"Vzz_1e21_V_per_m2": -9.86, "asymmetry": 0.88, "isotope": "33S", "quadrupole_coupling_size_MHz": 16.5, "highest_NQR_line_MHz": 9.28}, "S3": {"Vzz_1e21_V_per_m2": 11.0, "asymmetry": 0.25, "isotope": "33S", "quadrupole_coupling_size_MHz": 18.4, "highest_NQR_line_MHz": 9.29}}}, "structure": {"cell": {"a": 8.253, "b": 9.085, "c": 5.903, "beta": 130.58}, "sites": [["Li", "4b", 0, 0.2468, 0], ["Sn", "2a", 0.0512, 0, 0.5317], ["Si", "2a", 0.4823, 0, 0.4746], ["S", "2a", 0.1551, 0, 0.0672], ["S", "2a", 0.4684, 0, 0.8252], ["S", "4b", 0.1441, 0.3087, 0.5107]], "relaxed_in": "r²SCAN", "starting_structure": "a calculated one from the Open Quantum Materials Database"}, "ground_state": {"method": "r²SCAN", "program": "dft", "energy_above_hull_meV_per_atom": 13, "magnetic_order": "none"}, "notes_on_the_results": {"notes": ["Where the asymmetry is near 1, Vzz's sign and axis say little."]}, "run_times": {"this_property": ["r²SCAN single point with electric field gradients (8 atoms, 224 k-points): 20 s on 4 vCPUs (Intel Xeon)."]}}